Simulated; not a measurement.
{"formula": "Fr2AmF8", "space_group": "I4/mmm", "property": "band gap", "method": {"name": "HSE06, without phonons or spin–orbit coupling", "program": "our DFT code", "known_error": "We have no test on such magnets, and in our tests on four magnetic dioxides of actinides HSE06 missed the measured gap by 0.3 eV on average."}, "notes": ["The least direct gap is taken within one spin.", "With americium this gap may depend on the code: in our one test, of its diiodide, VASP's was 0.4 eV narrower than our DFT code's.", "Spin–orbit coupling, which is left out, splits a partly filled f shell, and may change this gap markedly.", "Coordinates of k are in the reciprocal axes of the conventional cell.", "The remaining notes are on the crystal's structure and ground state.", "Nearly all the compounds of Am and Fr from which the hull is built are copies of like elements' compounds, so a missing competing phase is likelier than usual.", "A partly filled 5f shell has several states in r²SCAN, and a calculation can end in one that is up to 0.1 eV per atom above the lowest, with another gap and another ranking of the magnetic orders. In our tests against measurement, r²SCAN bound trivalent americium too weakly, by about 0.8 eV for each Am atom, and tetravalent by 0.4. So it can make americium divalent where it really isn't.", "The ground state's moments on americium are the spins alone, without the orbital moments that spin–orbit coupling brings. In trivalent americium, the usual kind, the orbital moment cancels the spin, so americium may really have no moment.", "r²SCAN puts the filled 5f levels of americium too high and the empty ones too low, so the real gap may be much wider than r²SCAN's, as it was by 1.5 to 2 eV in our tests of three dioxides.", "r²SCAN can choose the wrong magnetic order, or give one to a crystal that really has none."], "caution": "The crystal's structure or ground state is in some doubt; see the notes after the results.", "structure": {"cell": {"a": 7.215, "c": 11.19}, "sites": [["Fr", "4d", 0, 0.5, 0.25], ["Am", "2a", 0, 0, 0], ["F", "16m", 0.1693, 0.1693, 0.1091]], "relaxed_in": "r²SCAN", "starting_structure": "a guess, made by putting other elements into another crystal's structure, with its cell estimated from like compounds, by learned potentials and a fit to DFT's volumes"}, "values": {"band_gap_eV": 2.42, "gap_type": "indirect", "valence_top_at": "zone-boundary point k = (0.5, 0.5, 0)", "conduction_bottom_at": "zone-boundary point k = (0, 0, 1)", "least_direct_gap_eV": 2.47, "least_direct_gap_at": "zone-boundary point k = (0.5, 0.5, 0)", "band_gap_with_spin_orbit_eV": null}, "ground_state": {"method": "r²SCAN", "program": "our DFT code", "energy_above_hull_meV_per_atom": 28, "band_gap_eV": 1.28, "band_gap_with_spin_orbit_eV": 1.22, "magnetic_order": "ferromagnetic", "kind_of_order_is_decided_in_this_method": false}, "notes_on_the_results": {"notes": ["Both edges belong to the majority spin.", "HSE06 with spin–orbit coupling isn't set up here for magnets. The change that the coupling makes in r²SCAN would leave a gap of 2.36 eV, but what it does to this partly filled shell there needn't hold in HSE06.", "The remaining notes are on the crystal's structure and ground state.", "The magnetic order is undecided, since the lowest states are too close to rank with confidence. The spins lie 7.2 Å or more apart and hardly couple, so they would be paramagnetic at all but the lowest temperatures.", "The gap depends on the order: in r²SCAN and on the same k-points, another state, with opposed spins and no net moment, has a gap that is 0.10 eV wider."]}, "run_times": {"this_property": ["Our DFT code, HSE06 single point with band energies (11 atoms, 3×3×3 k-mesh, bands at 5 k-points, spin-polarised): 2.4 min on 32 vCPUs (AMD EPYC).", "Our DFT code, PBEsol+U single point, 2 runs (11 atoms, 2×2×2 k-mesh, spin-polarised): 12 to 13 s each on 4 vCPUs (Intel Xeon).", "Our DFT code, PBEsol+U search for the lowest filling of the orbitals (11 atoms, 2×2×2 k-mesh, spin-polarised, light settings): 1.9 min on 4 vCPUs (Intel Xeon).", "Our DFT code, HSE06 single point (11 atoms, 3×3×3 k-mesh, spin-polarised): 2.0 min on 16 vCPUs (Intel Xeon).", "Together these used 2.0 vCPU-hours."]}}